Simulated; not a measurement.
{"series": "Guests put into the same voids of amorphous Ru₅₀Zr₅₀, in which only the guest changes", "guest": "Pd", "host": "amorphous Ru₅₀Zr₅₀", "what": "One extra Pd atom, put in turn into each cell's roomiest void and the roomiest that lies 4.5 Å or more from that, and the lowest way that was found out of the place in which it comes to rest. That can be the site of a host atom, which it has pushed away. These are single hops, often uphill or with neighbours moving too, and not a path across the film.", "method": "Plane-wave PAW DFT in our DFT code, in neutral cells at the host's own lattice, with a Gaussian smearing of 0.1 eV and no vibrational terms. r²SCAN relaxed the atoms to about 0.025 eV/Å, and ran climbing-image elastic bands to 0.06, at the one k-point (¼, ¼, ¼) and without the program's default test that a top has only one unstable direction. Its energies are single points with a search for lower electronic states, on a shifted 2×2×2 mesh, with a smooth cutoff centred on 510 eV, and are extrapolated to no smearing. PBEsol and RPBE have the same structures, scaled to the host's volume in that functional, with no relaxation or search of their own, so a very low barrier can come out negative. They start from r²SCAN's state, or for a foreign guest from V to Ni afresh, with a moment on it.", "search": "The learned potential PET-MAD-S 1.6 let the guest fall, up to six times, to any lower state that it found within 2 Å or behind a barrier under 0.3 eV. It then pulled it in up to 16 directions until it rested in a well 2 Å or more away, and relaxed up to six of those paths. r²SCAN ran up to four of the lowest. From r²SCAN's start, another learned potential then made bands to up to 32 points around the guest, and r²SCAN ran up to three of the lowest. Where r²SCAN met a lower start, both searches proposed again from there, for up to six rounds in all. r²SCAN's lowest band from the last start that moves the guest 1.8 Å or more is given, with any that ends in a well preferred. In 1 of the voids a like guest's result pointed to a much lower path or site, so its path, or its whole structure with this guest in its place, was tried too, with more rounds from any lower start. ", "definitions": "The solution energy is the cell's with the guest, less the host's and that of an atom of the guest's element. Where the host relaxed to a lower state once the guest was taken out, that state is the reference (host_settled_by_eV). The barrier is the path's top over its start, and the top over the element is the sum of those two. Any settling of the glass along the path counts in its top and end. An element's reference is its crystal, relaxed in each functional: face-centred cubic Pd (μB an atom: 0.4 in r²SCAN, 0.2 in PBEsol, 0.4 in RPBE, though the real metal is no magnet). A rate is (kT/h) exp(−barrier/kT), with that prefactor assumed, for a guest that is already at the start. It ignores the hop back, and so is no rate of diffusion. Neighbours lie within 0.45 Å of the sum of the two covalent radii. Charges and volumes are Bader's, and are null where the program warned of unstable basins at or beside the guest, and for Be, whose charges proved erratic. Moments are Hirshfeld's, and in a host that is otherwise no magnet a small one on the cell alone may be an artefact. atoms_near lists those within 3.6 Å of the guest, by their x, y and z from it in Å. band is at the one k-point, and gives each image's distance of the guest from its start in Å, and its energy in eV. Of the other bands, an unfinished one was usually stopped as too high, so its top is no saddle, and one to no well ends under 0.05 eV below its top. band's_warnings are the program's own codes. estimated_change_at_a_relaxed_volume_eV comes from the pressures and the bulk modulus, and isn't included in any value.", "lab_check": "This missed its check. In 16 scored cases in glasses of metals alone, the main method's mean barrier was on average 48% from the measured activation energy of diffusion (Hahn et al., 1987; Dörner and Mehrer, 1991; Sharma et al., 1994; Faupel et al., 2003; Rigoni et al., 2024), and too low in all, where our mark was 20%. So these single hops' barriers and rates shouldn't be taken for those of long-range diffusion. Changes between guests in one glass were off by a mean of 0.18 eV, or 65% of their measured size, and 8 of the 8 over 0.3 eV had the right sign. Ag's mean barrier in CuZr was 32% over a doubtful measurement that we had set aside beforehand. No solution energy was checked.", "known_errors": "Sites differ, so in nitrides and carbides a case's mean solution energy has a standard error of about 0.24 eV (34% of its typical size), and its mean barrier one of 0.23 eV (18%). In other hosts those are 0.16 eV (26%) and 0.18 eV (16%). A missed path leaves a barrier too high, and a missed site leaves a solution energy too high and usually its barrier too low. A settling of the glass that no run exposed counts as binding, and leaves a solution energy too low. The later rounds of the search lowered the first round's top by over 0.1 eV in 161 of 791 voids. In 5% of hops the motion across the top is chiefly the host's, so the barrier of the guest's own step may differ. In 15 cases, a search twice as hard from another seed moved 90 solution energies by a mean of 0.24 eV (31% of their mean size): 22 down and 14 up by over 0.1 eV, and at worst by 2.0. It moved 88 barriers by a mean of 0.29 eV (22% of their mean size): 22 down and 24 up by over 0.1 eV, and at worst by 2.5. It moved those 15 cases' mean barriers by a mean of 0.16 eV (12% of their mean size). Going from the one k-point to the mesh moved 1309 barriers of voids and vacancies by a mean of 0.05 eV (5% of their mean size), and a 3×3×3 mesh then moved 16 voids' barriers by a mean of 0.02 eV (1% of their mean size). VASP's r²SCAN, on the same structures, differed from 23 barriers by a mean of 0.005 eV (0.5% of their mean size). The test of a top's order left 13 voids' barriers unchanged, 12 of them in metallic glasses. Three more, in trial cells of nitrides, gave no comparison, as the repeat found a lower start. No larger cell was tried.", "the_host": {"cells": "3 periodic cells with no surface, chosen from four or five for a low energy and no strong Bragg peak, though so small a cell can be partly ordered or demixed. Learned potentials quenched them from the melt (NEP89, under 1 GPa, at about 7 and 30 K/ps; PET-MAD-S 1.6 at about 50 K/ps). The learned PET-MAD-S 1.6 annealed each briefly and kept whichever of 570 or more local disturbances, swaps of unlike atoms among them, lowered it, and r²SCAN relaxed it to about zero stress. Such a glass can still settle further, and a deposited film can be more porous, less pure or crystalline.", "atoms_in_a_cell": {"Ru": 50, "Zr": 50}, "in_r²SCAN_without_spin": {"density_g_cm3": 8.82, "one_cell's_rough_bulk_modulus_GPa": 170, "states_at_the_Fermi_level_per_eV_and_atom": 0.71}}, "over_the_voids": {"solution_energy_eV": {"count": 6, "mean": {"r²SCAN": -0.62, "PBEsol": -0.73, "RPBE": -0.65}, "r²SCAN's_range": [-0.88, -0.41], "r²SCAN's_standard_error": 0.07, "methods'_agreement_beyond_0.05_eV": {"on_each_member's_sign": {"agree": 6, "disagree": 0}, "on_each_pair's_order": {"agree": 11, "disagree": 0, "too_close_to_tell": 4}}}, "barrier_eV": {"count": 5, "mean": {"r²SCAN": 1.01, "PBEsol": 1.01, "RPBE": 0.93}, "r²SCAN's_range": [0.68, 1.51], "r²SCAN's_standard_error": 0.18, "methods'_agreement_beyond_0.05_eV": {"on_each_member's_sign": {"agree": 5, "disagree": 0}, "on_each_pair's_order": {"agree": 7, "disagree": 1, "too_close_to_tell": 2}}}, "top_over_the_element_eV": {"count": 5, "mean": {"r²SCAN": 0.35, "PBEsol": 0.27, "RPBE": 0.25}, "r²SCAN's_range": [0.03, 0.8], "r²SCAN's_standard_error": 0.14, "methods'_agreement_beyond_0.05_eV": {"on_each_member's_sign": {"agree": 3, "disagree": 1, "too_close_to_tell": 1}, "on_each_pair's_order": {"agree": 8, "disagree": 1, "too_close_to_tell": 1}}}}, "voids": [{"cell": 1, "took_the_site_of_a_host_atom": "Ru", "solution_energy_eV": {"r²SCAN": -0.88, "PBEsol": -1.12, "RPBE": -0.95}, "barrier_eV": {"r²SCAN": 1.35, "PBEsol": 1.43, "RPBE": 1.29}, "top_over_the_element_eV": {"r²SCAN": 0.47, "PBEsol": 0.31, "RPBE": 0.34}, "end_over_start_eV": {"r²SCAN": 0.97, "PBEsol": 1.11, "RPBE": 1.01}, "log10_of_the_hop's_rate_per_s": {"100 °C": {"r²SCAN": -5.4, "PBEsol": -6.4, "RPBE": -4.5, "spread": 1.9}, "400 °C": {"r²SCAN": 3.0, "PBEsol": 2.5, "RPBE": 3.5, "spread": 1.0}}, "in_r²SCAN": {"start's_distance_from_the_void_Å": 1.8, "at_the_start": {"neighbours": {"Ru": {"count": 4, "shortest_Å": 2.71, "mean_Å": 2.8}, "Zr": {"count": 6, "shortest_Å": 2.77, "mean_Å": 2.9}}, "charge_e": -1.08, "volume_Å³": 20.6, "moment_μB": 0.0, "atoms_near": "Ru -0.17 -2.59 0.77; Zr 0.66 1.56 2.19; Zr 0.74 1.90 -1.91; Ru -2.34 0.83 -1.28; Ru 1.70 -0.99 2.04; Ru -0.74 2.78 0.05; Zr -2.61 0.06 1.23; Zr 2.85 0.56 -0.16; Zr -1.93 -2.06 -1.07; Zr 1.02 -2.13 -1.88; Ru 2.68 -2.29 0.06; Zr -0.53 -1.31 3.31"}, "host_atoms_displaced_over_1_Å_at_the_start": {"Ru": 1}, "rise_in_the_cell's_pressure_on_insertion_GPa": 1.18, "estimated_change_at_a_relaxed_volume_eV": {"solution_energy": -0.05, "barrier": -0.04}, "at_the_top": {"neighbours": {"Ru": {"count": 4, "shortest_Å": 2.68, "mean_Å": 2.79}, "Zr": {"count": 5, "shortest_Å": 2.56, "mean_Å": 2.88}}, "charge_e": -0.93, "volume_Å³": 20.9, "moment_μB": 0.0, "atoms_near": "Zr -0.61 2.15 -1.25; Ru 0.68 -0.74 2.49; Zr -0.58 -2.19 -1.46; Ru 1.20 -2.34 0.61; Ru -1.49 -2.01 1.21; Zr 2.03 1.51 1.14; Ru -0.14 -0.16 -3.01; Zr -0.96 1.67 2.44; Zr 2.46 -1.12 -1.80; Ru 3.21 -0.73 1.01"}, "moving_most_across_the_top": "the guest", "at_the_end": {"neighbours": {"Ru": {"count": 7, "shortest_Å": 2.68, "mean_Å": 2.94}, "Zr": {"count": 5, "shortest_Å": 2.59, "mean_Å": 2.89}}, "charge_e": -0.91, "volume_Å³": 19.6, "moment_μB": 0.0}, "jump_Å": 2.41, "neighbours_left_behind": 4, "other_atoms_that_moved_over_1_Å": ["Zr 1.7", "Ru 1.6"], "band": [[0.0, 0.0], [0.0, 0.12], [0.0, 0.48], [0.0, 0.53], [0.5, 0.82], [1.0, 1.14], [1.6, 1.34], [2.0, 1.25], [2.3, 1.1], [2.4, 1.05]], "other_bands'_tops_eV": ["1.54 (to no well)", "2.01 (unfinished)", "2.65 (unfinished)", "3.55 (unfinished)"], "moved_with_spin": false, "rise_in_the_cell's_pressure_from_start_to_top_GPa": 0.43}}, {"cell": 1, "solution_energy_eV": {"r²SCAN": -0.65, "PBEsol": -0.72, "RPBE": -0.67}, "barrier_eV": {"r²SCAN": 0.68, "PBEsol": 0.79, "RPBE": 0.68}, "top_over_the_element_eV": {"r²SCAN": 0.03, "PBEsol": 0.07, "RPBE": 0.01}, "end_over_start_eV": {"r²SCAN": 0.37, "PBEsol": 0.45, "RPBE": 0.4}, "log10_of_the_hop's_rate_per_s": {"100 °C": {"r²SCAN": 3.7, "PBEsol": 2.2, "RPBE": 3.7, "spread": 1.5}, "400 °C": {"r²SCAN": 8.1, "PBEsol": 7.2, "RPBE": 8.0, "spread": 0.9}}, "in_r²SCAN": {"start's_distance_from_the_void_Å": 0.7, "at_the_start": {"neighbours": {"Ru": {"count": 2, "shortest_Å": 2.79, "mean_Å": 2.83}, "Zr": {"count": 8, "shortest_Å": 2.61, "mean_Å": 2.94}}, "charge_e": -1.42, "volume_Å³": 22.3, "moment_μB": 0.0, "atoms_near": "Zr 2.44 0.90 0.23; Zr -1.43 -1.72 1.39; Zr -0.32 2.71 -0.51; Ru -0.40 -2.36 -1.43; Zr -2.20 -0.26 -1.75; Ru -0.13 1.62 2.37; Zr 0.94 -0.41 -2.82; Zr 1.98 -2.44 0.21; Zr 1.31 -0.65 2.83; Zr -2.60 1.50 1.45; Ru -0.81 1.84 -2.91; Ru 1.96 1.99 -2.18"}, "host_atoms_displaced_over_1_Å_at_the_start": {}, "rise_in_the_cell's_pressure_on_insertion_GPa": 1.56, "estimated_change_at_a_relaxed_volume_eV": {"solution_energy": -0.08, "barrier": -0.01}, "at_the_top": {"neighbours": {"Ru": {"count": 3, "shortest_Å": 2.53, "mean_Å": 2.82}, "Zr": {"count": 6, "shortest_Å": 2.54, "mean_Å": 2.86}}, "charge_e": -1.19, "volume_Å³": 21.4, "moment_μB": 0.0, "atoms_near": "Ru -1.43 -1.52 -1.43; Zr 1.67 1.89 0.28; Zr 1.99 -1.63 0.74; Zr -2.21 -0.65 1.46; Ru -0.77 1.99 1.77; Zr 0.19 0.56 -2.80; Zr 0.66 0.13 2.98; Ru 1.58 -1.91 -1.97; Zr -2.84 0.70 -1.55"}, "moving_most_across_the_top": "the guest", "at_the_end": {"neighbours": {"Ru": {"count": 4, "shortest_Å": 2.7, "mean_Å": 2.88}, "Zr": {"count": 7, "shortest_Å": 2.66, "mean_Å": 3.02}}, "charge_e": -1.04, "volume_Å³": 20.5, "moment_μB": 0.0}, "jump_Å": 3.17, "neighbours_left_behind": 5, "other_atoms_that_moved_over_1_Å": ["Ru 1.4", "Zr 1.3", "Zr 1.1", "Ru 1.0"], "band": [[0.0, 0.0], [0.2, 0.18], [0.7, 0.59], [1.2, 0.73], [1.6, 0.72], [1.9, 0.72], [2.2, 0.6], [2.7, 0.52], [2.9, 0.44], [3.2, 0.39]], "other_bands'_tops_eV": ["0.73", "1.41 (unfinished)", "1.51 (unfinished)", "2.40 (unfinished)"], "proposed_paths_that_gave_no_band": 1, "moved_with_spin": false, "rise_in_the_cell's_pressure_from_start_to_top_GPa": 0.11}}, {"cell": 2, "took_the_site_of_a_host_atom": "Ru", "solution_energy_eV": {"r²SCAN": -0.71, "PBEsol": -0.75, "RPBE": -0.73}, "barrier_eV": {"r²SCAN": 1.51, "PBEsol": 1.61, "RPBE": 1.33}, "top_over_the_element_eV": {"r²SCAN": 0.8, "PBEsol": 0.86, "RPBE": 0.61}, "end_over_start_eV": {"r²SCAN": 1.07, "PBEsol": 1.16, "RPBE": 0.99}, "log10_of_the_hop's_rate_per_s": {"100 °C": {"r²SCAN": -7.5, "PBEsol": -8.9, "RPBE": -5.1, "spread": 3.8}, "400 °C": {"r²SCAN": 1.8, "PBEsol": 1.1, "RPBE": 3.2, "spread": 2.1}}, "in_r²SCAN": {"start's_distance_from_the_void_Å": 1.9, "at_the_start": {"neighbours": {"Ru": {"count": 4, "shortest_Å": 2.92, "mean_Å": 3.01}, "Zr": {"count": 7, "shortest_Å": 2.72, "mean_Å": 2.94}}, "charge_e": -1.36, "volume_Å³": 22.9, "moment_μB": 0.0, "atoms_near": "Zr -1.16 -1.17 2.16; Zr 0.01 1.08 -2.56; Zr 2.26 1.73 -0.07; Zr -2.87 -0.14 -0.45; Ru -0.45 -1.58 -2.42; Ru 0.16 2.82 0.74; Ru -1.66 -2.50 -0.33; Zr 1.19 0.61 2.74; Zr 0.99 -2.90 0.18; Ru -1.86 2.39 -0.87; Zr 2.44 -0.75 -1.93"}, "host_atoms_displaced_over_1_Å_at_the_start": {"Ru": 2}, "rise_in_the_cell's_pressure_on_insertion_GPa": 1.46, "estimated_change_at_a_relaxed_volume_eV": {"solution_energy": -0.07, "barrier": -0.12}, "at_the_top": {"neighbours": {"Ru": {"count": 1, "shortest_Å": 2.92, "mean_Å": 2.92}, "Zr": {"count": 7, "shortest_Å": 2.64, "mean_Å": 2.85}}, "charge_e": -1.43, "volume_Å³": 23.4, "moment_μB": 0.0, "atoms_near": "Zr -1.12 2.18 0.98; Zr 0.05 -2.68 -0.03; Zr 1.65 -0.77 -2.04; Zr 0.54 0.10 2.76; Zr -1.04 0.95 -2.49; Ru 1.20 2.11 -1.62; Zr -2.10 -0.97 1.88; Zr 2.61 -1.47 1.17; Ru -1.31 -1.72 -2.54"}, "moving_most_across_the_top": "the guest", "at_the_end": {"neighbours": {"Ru": {"count": 2, "shortest_Å": 2.71, "mean_Å": 2.83}, "Zr": {"count": 8, "shortest_Å": 2.72, "mean_Å": 2.94}}, "charge_e": -1.54, "volume_Å³": 23.4, "moment_μB": 0.0}, "jump_Å": 1.98, "neighbours_left_behind": 6, "other_atoms_that_moved_over_1_Å": ["Zr 2.7", "Ru 2.3", "Ru 1.5", "Ru 1.2", "Zr 1.2"], "band": [[0.0, 0.0], [0.2, 0.32], [0.4, 0.55], [0.9, 0.8], [1.2, 0.97], [1.2, 1.23], [1.0, 1.32], [0.6, 1.36], [0.3, 1.35], [0.9, 1.54], [2.0, 1.07]], "other_bands'_tops_eV": ["2.09", "2.45 (to no well)", "2.63 (unfinished)", "3.12 (unfinished)", "3.15 (unfinished)", "3.67 (unfinished)"], "moved_with_spin": false, "rise_in_the_cell's_pressure_from_start_to_top_GPa": 0.93}}, {"cell": 2, "solution_energy_eV": {"r²SCAN": -0.41, "PBEsol": -0.42, "RPBE": -0.44}, "barrier_eV": {"r²SCAN": 0.81, "PBEsol": 0.67, "RPBE": 0.73}, "top_over_the_element_eV": {"r²SCAN": 0.39, "PBEsol": 0.26, "RPBE": 0.29}, "end_over_start_eV": {"r²SCAN": 0.24, "PBEsol": 0.13, "RPBE": 0.23}, "log10_of_the_hop's_rate_per_s": {"100 °C": {"r²SCAN": 2.0, "PBEsol": 3.8, "RPBE": 3.0, "spread": 1.8}, "400 °C": {"r²SCAN": 7.1, "PBEsol": 8.1, "RPBE": 7.7, "spread": 1.0}}, "in_r²SCAN": {"start's_distance_from_the_void_Å": 1.3, "at_the_start": {"neighbours": {"Ru": {"count": 4, "shortest_Å": 2.77, "mean_Å": 2.92}, "Zr": {"count": 7, "shortest_Å": 2.61, "mean_Å": 2.98}}, "charge_e": -1.16, "volume_Å³": 21.0, "moment_μB": 0.0, "atoms_near": "Zr 1.38 -2.22 -0.07; Zr -1.63 1.23 1.72; Ru 0.88 2.48 0.88; Ru -2.70 -0.86 -0.47; Zr 0.36 2.22 -1.80; Zr -0.41 -0.62 -2.79; Ru 1.63 0.67 2.36; Zr 2.92 0.89 -0.23; Ru 0.05 -1.38 2.76; Zr -1.65 -2.54 1.08; Ru 2.04 0.20 -2.74; Zr -2.84 1.58 -1.35"}, "host_atoms_displaced_over_1_Å_at_the_start": {"Zr": 1}, "rise_in_the_cell's_pressure_on_insertion_GPa": 1.48, "estimated_change_at_a_relaxed_volume_eV": {"solution_energy": -0.07, "barrier": -0.01}, "at_the_top": {"neighbours": {"Ru": {"count": 3, "shortest_Å": 2.62, "mean_Å": 2.74}, "Zr": {"count": 5, "shortest_Å": 2.55, "mean_Å": 2.75}}, "charge_e": -1.09, "volume_Å³": 20.0, "moment_μB": 0.0, "atoms_near": "Zr -2.17 0.55 -1.23; Zr 1.78 1.12 -1.47; Zr 0.17 -0.39 2.56; Ru -1.59 -2.08 -0.12; Ru 1.98 1.27 1.39; Ru 0.18 2.80 0.56; Zr 1.71 -2.34 0.19; Zr 0.63 -1.62 -2.60; Ru -0.95 2.88 -1.70; Ru -0.70 0.51 -3.42"}, "moving_most_across_the_top": "the guest", "at_the_end": {"neighbours": {"Ru": {"count": 5, "shortest_Å": 2.69, "mean_Å": 2.79}, "Zr": {"count": 6, "shortest_Å": 2.53, "mean_Å": 2.99}}, "charge_e": -1.03, "volume_Å³": 19.9, "moment_μB": 0.0}, "jump_Å": 2.52, "neighbours_left_behind": 5, "other_atoms_that_moved_over_1_Å": ["Zr 1.6", "Zr 1.4"], "band": [[0.0, 0.0], [0.0, 0.06], [0.1, 0.02], [0.3, 0.2], [0.6, 0.46], [0.9, 0.72], [1.4, 0.81], [1.7, 0.82], [2.0, 0.71], [2.3, 0.48], [2.5, 0.31]], "other_bands'_tops_eV": ["1.04", "1.14", "1.20", "1.51 (unfinished)", "2.07 (unfinished)"], "moved_with_spin": false, "rise_in_the_cell's_pressure_from_start_to_top_GPa": 0.06}}, {"cell": 3, "no_barrier": "The guest was still finding lower places when its search ended. That sets no bound on its barrier.", "solution_energy_eV": {"r²SCAN": -0.49, "PBEsol": -0.69, "RPBE": -0.55}, "host_settled_by_eV": {"r²SCAN": 0.01}, "in_r²SCAN": {"start's_distance_from_the_void_Å": 0.2, "at_the_start": {"neighbours": {"Ru": {"count": 4, "shortest_Å": 2.62, "mean_Å": 2.71}, "Zr": {"count": 6, "shortest_Å": 2.67, "mean_Å": 2.85}}, "charge_e": -1.13, "volume_Å³": 19.2, "moment_μB": 0.0, "atoms_near": "Ru 1.30 1.22 1.91; Ru -1.96 0.48 -1.67; Ru 2.33 -1.29 -0.21; Zr 0.55 -1.47 2.16; Zr 0.00 -1.47 -2.23; Zr -2.55 -0.55 0.68; Zr -0.87 2.58 -0.03; Zr 2.25 1.36 -0.83; Ru -0.04 -2.93 -0.04; Zr -0.12 1.77 -3.12"}, "host_atoms_displaced_over_1_Å_at_the_start": {"Ru": 6, "Zr": 1}, "rise_in_the_cell's_pressure_on_insertion_GPa": 1.14, "estimated_change_at_a_relaxed_volume_eV": {"solution_energy": -0.01}}}, {"cell": 3, "solution_energy_eV": {"r²SCAN": -0.6, "PBEsol": -0.68, "RPBE": -0.56}, "barrier_eV": {"r²SCAN": 0.68, "PBEsol": 0.54, "RPBE": 0.59}, "top_over_the_element_eV": {"r²SCAN": 0.08, "PBEsol": -0.14, "RPBE": 0.03}, "end_over_start_eV": {"r²SCAN": 0.38, "PBEsol": 0.17, "RPBE": 0.29}, "log10_of_the_hop's_rate_per_s": {"100 °C": {"r²SCAN": 3.8, "PBEsol": 5.5, "RPBE": 4.9, "spread": 1.7}, "400 °C": {"r²SCAN": 8.1, "PBEsol": 9.1, "RPBE": 8.7, "spread": 1.0}}, "in_r²SCAN": {"start's_distance_from_the_void_Å": 0.9, "at_the_start": {"neighbours": {"Ru": {"count": 5, "shortest_Å": 2.61, "mean_Å": 2.94}, "Zr": {"count": 6, "shortest_Å": 2.59, "mean_Å": 2.85}}, "charge_e": -1.12, "volume_Å³": 20.4, "moment_μB": 0.0, "atoms_near": "Zr -0.21 1.41 2.16; Ru -0.62 -2.53 -0.12; Zr 2.31 0.79 -1.02; Ru -2.24 -0.71 -1.32; Zr -1.13 1.99 -1.47; Zr 1.51 -1.78 1.48; Ru 2.30 1.07 1.62; Ru -2.67 1.49 0.65; Zr -0.05 -0.73 -3.08; Zr -2.32 -1.31 1.80; Ru 1.16 3.04 -0.43"}, "host_atoms_displaced_over_1_Å_at_the_start": {"Zr": 1}, "rise_in_the_cell's_pressure_on_insertion_GPa": 1.13, "estimated_change_at_a_relaxed_volume_eV": {"solution_energy": -0.04, "barrier": 0.02}, "at_the_top": {"neighbours": {"Ru": {"count": 5, "shortest_Å": 2.71, "mean_Å": 2.86}, "Zr": {"count": 5, "shortest_Å": 2.58, "mean_Å": 2.85}}, "charge_e": -0.99, "volume_Å³": 19.7, "moment_μB": 0.0, "atoms_near": "Zr 0.61 2.50 0.17; Zr -2.19 -1.29 0.75; Ru -0.25 -2.39 -1.24; Zr 1.92 -1.88 0.32; Ru -1.38 1.15 2.06; Zr 1.67 0.31 -2.24; Ru -1.74 -0.51 -2.27; Ru -2.27 1.89 -0.39; Ru 2.82 0.96 -0.17; Zr -0.98 2.06 -2.68; Ru -0.10 -3.26 1.36"}, "moving_most_across_the_top": "the guest", "at_the_end": {"neighbours": {"Ru": {"count": 6, "shortest_Å": 2.76, "mean_Å": 3.01}, "Zr": {"count": 6, "shortest_Å": 2.68, "mean_Å": 2.83}}, "charge_e": -1.1, "volume_Å³": 20.1, "moment_μB": 0.0}, "jump_Å": 2.39, "neighbours_left_behind": 5, "other_atoms_that_moved_over_1_Å": ["Zr 1.5", "Zr 1.2", "Zr 1.1", "Ru 1.0"], "band": [[0.0, 0.0], [0.2, 0.05], [0.2, 0.19], [0.1, 0.33], [0.4, 0.41], [0.7, 0.6], [1.1, 0.76], [1.6, 0.67], [2.0, 0.61], [2.2, 0.57], [2.4, 0.5]], "other_bands'_tops_eV": ["0.93", "1.30", "1.55 (unfinished)", "1.95 (unfinished)"], "moved_with_spin": false, "rise_in_the_cell's_pressure_from_start_to_top_GPa": -0.23}}], "run_times": ["a search for paths on the learned potential PET-MAD-S 1.6 (101 atoms): 1,919 s on 16 vCPUs (Intel Xeon).", "r²SCAN relaxations and elastic bands in our DFT code, for a guest in a void, 18 runs (101 atoms): 50 to 149 s each on one H100.", "searches for saddles and their ends with a learned potential, and not DFT, 8 runs (101 atoms): 34 to 146 s each on one shared H100.", "searches for lower electronic states, and single points in r²SCAN, PBEsol and RPBE, in our DFT code, 8 runs (100 to 101 atoms): 45 to 133 s each on one H100.", "a search for paths on the learned potential PET-MAD-S 1.6, 3 runs (101 atoms): 1,176 to 2,199 s each on 4 vCPUs (AMD EPYC, Intel Xeon).", "r²SCAN relaxation of an element's crystal in our DFT code (1 atoms): 9 s on 8 vCPUs (AMD EPYC).", "PBEsol relaxation of an element's crystal in our DFT code (1 atoms): 9 s on 8 vCPUs (AMD EPYC).", "RPBE relaxation of an element's crystal in our DFT code (1 atoms): 8 s on 8 vCPUs (AMD EPYC).", "searches for lower electronic states, and single points in r²SCAN, PBEsol and RPBE, in our DFT code, 2 runs (100 atoms): 42 to 43 s each on one H200."]}